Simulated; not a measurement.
{"series": "Wet etching by H₂O₂, as an oxidant, with 6 further water molecules: MH–H with two M′H₃ groups", "what_changes": "the elements M and M′", "about": "These values are gathered from the members' own records, and the series may have further members that aren't given here. A pair of members is compared in the methods that have both. The methods disagree on it if two put it in opposite orders, each by more than any stated margin, and it's otherwise too close to tell if one is within that margin. Signs are counted likewise. A percentage is null where the mean size is within the margin. Agreement between methods doesn't show that they're right.", "quantities": [{"quantity": "the free-energy barrier at 25 °C, in kJ/mol, as the largest rise from the separate reactants, their complex or an intermediate", "methods_and_checks": ["Each cluster is a free molecule, whose name gives the bond that breaks after a dash, or as atoms 1 and 2 of its SMILES, and one step's rate isn't a film's etch rate. The functionals' values are def2-TZVPD single points by PySCF 2.15.1, in SMD water unless another continuum is named, on B3LYP-D4's structures, which a learned potential proposed, and with B3LYP-D4's vibrations. Any CCSD(T) is Psi4 1.11's DLPNO, with MP2's correction to the basis limit and ωB97M-V's solvation. The separate reactants are the cluster alone, and the etchant with its waters, each at 1 mol/L but for water, which is pure. Every method's barrier is along the path whose top is the lowest found by ωB97M-V, though it may start from a minimum beside that path, and every method's highest free energy is on that same path, which needn't be the lowest by the other methods. These calculations missed their check against measurements. ωB97M-V's barriers are 13 kJ/mol (17%) off on average for molecules in water, and order 49 of 53 clearly different pairs rightly, but its differences are about as far off as the measured ones are large. Against films' etch rates it's 27 kJ/mol (30%) off for Si, Ge and their compounds, and 44 (54%) too low for metals' oxides. It orders only 24 of 35 clear pairs of films rightly, and wrongly makes nitride faster than silica in dilute HF, and Ge slower than Si in H₂O₂.", "In our oxidations by peroxides, ωB97M-V is on average 14 kJ/mol (about 12% of the barrier) above CCSD(T) at 100 highest saddles whose O–O is over 1.7 Å, by up to 49, but on average level with it at 292 shorter ones. So a barrier with a long O–O is probably too high, and its choice between two mechanisms with unlike O–O lengths is unreliable.", "The products' complex is the lowest oxidised form that was found, which may lie further steps beyond the last saddle."], "members": [{"member": "SiH(SiH₃)₂–H", "note": "Oxidation in several steps.", "ωB97M-V": 145.4, "PBE0-D3(BJ)": 132.2, "r²SCAN-D4": 99.8, "LC-ωPBE-D3(BJ)": 168.7, "ωB97M-V in C-PCM": 151.1}, {"member": "GeH(GeH₃)₂–H", "note": "Oxidation in one step. Its record lists a doubt.", "ωB97M-V": 159.7, "PBE0-D3(BJ)": 127.3, "r²SCAN-D4": 89.0, "LC-ωPBE-D3(BJ)": 181.7, "ωB97M-V in C-PCM": 181.4}], "agreement": {"margin": 4.0, "all methods": {"on_each_member's_sign": {"agree": 2, "disagree": 0}, "on_each_pair's_order": {"agree": 0, "disagree": 1}}, "PBE0-D3(BJ) against ωB97M-V": {"on_each_member's_sign": {"agree": 2, "disagree": 0}, "on_each_pair's_order": {"agree": 0, "disagree": 1}, "mean_difference": -22.8, "mean_absolute_difference_as_percent_of_the_mean_size": 14.9, "mean_absolute_difference_in_changes_between_members_as_percent_of_their_mean_size": 134.3}, "r²SCAN-D4 against ωB97M-V": {"on_each_member's_sign": {"agree": 2, "disagree": 0}, "on_each_pair's_order": {"agree": 0, "disagree": 1}, "mean_difference": -58.1, "mean_absolute_difference_as_percent_of_the_mean_size": 38.1, "mean_absolute_difference_in_changes_between_members_as_percent_of_their_mean_size": 175.5}, "LC-ωPBE-D3(BJ) against ωB97M-V": {"on_each_member's_sign": {"agree": 2, "disagree": 0}, "on_each_pair's_order": {"agree": 1, "disagree": 0}, "mean_difference": 22.6, "mean_absolute_difference_as_percent_of_the_mean_size": 14.8, "mean_absolute_difference_in_changes_between_members_as_percent_of_their_mean_size": 9.1}, "ωB97M-V in C-PCM against ωB97M-V": {"on_each_member's_sign": {"agree": 2, "disagree": 0}, "on_each_pair's_order": {"agree": 1, "disagree": 0}, "mean_difference": 13.7, "mean_absolute_difference_as_percent_of_the_mean_size": 9.0, "mean_absolute_difference_in_changes_between_members_as_percent_of_their_mean_size": 111.9}}}, {"quantity": "the path's highest free energy above the separate reactants at 25 °C, in kJ/mol", "methods_and_checks": ["Each cluster is a free molecule, whose name gives the bond that breaks after a dash, or as atoms 1 and 2 of its SMILES, and one step's rate isn't a film's etch rate. The functionals' values are def2-TZVPD single points by PySCF 2.15.1, in SMD water unless another continuum is named, on B3LYP-D4's structures, which a learned potential proposed, and with B3LYP-D4's vibrations. Any CCSD(T) is Psi4 1.11's DLPNO, with MP2's correction to the basis limit and ωB97M-V's solvation. The separate reactants are the cluster alone, and the etchant with its waters, each at 1 mol/L but for water, which is pure. Every method's barrier is along the path whose top is the lowest found by ωB97M-V, though it may start from a minimum beside that path, and every method's highest free energy is on that same path, which needn't be the lowest by the other methods. These calculations missed their check against measurements. ωB97M-V's barriers are 13 kJ/mol (17%) off on average for molecules in water, and order 49 of 53 clearly different pairs rightly, but its differences are about as far off as the measured ones are large. Against films' etch rates it's 27 kJ/mol (30%) off for Si, Ge and their compounds, and 44 (54%) too low for metals' oxides. It orders only 24 of 35 clear pairs of films rightly, and wrongly makes nitride faster than silica in dilute HF, and Ge slower than Si in H₂O₂.", "In our oxidations by peroxides, ωB97M-V is on average 14 kJ/mol (about 12% of the barrier) above CCSD(T) at 100 highest saddles whose O–O is over 1.7 Å, by up to 49, but on average level with it at 292 shorter ones. So a barrier with a long O–O is probably too high, and its choice between two mechanisms with unlike O–O lengths is unreliable.", "The products' complex is the lowest oxidised form that was found, which may lie further steps beyond the last saddle."], "members": [{"member": "SiH(SiH₃)₂–H", "ωB97M-V": 145.4, "PBE0-D3(BJ)": 132.2, "r²SCAN-D4": 99.8, "LC-ωPBE-D3(BJ)": 168.7, "ωB97M-V in C-PCM": 151.1}, {"member": "GeH(GeH₃)₂–H", "ωB97M-V": 159.7, "PBE0-D3(BJ)": 127.3, "r²SCAN-D4": 89.0, "LC-ωPBE-D3(BJ)": 181.7, "ωB97M-V in C-PCM": 181.4}], "agreement": {"margin": 4.0, "all methods": {"on_each_member's_sign": {"agree": 2, "disagree": 0}, "on_each_pair's_order": {"agree": 0, "disagree": 1}}, "PBE0-D3(BJ) against ωB97M-V": {"on_each_member's_sign": {"agree": 2, "disagree": 0}, "on_each_pair's_order": {"agree": 0, "disagree": 1}, "mean_difference": -22.8, "mean_absolute_difference_as_percent_of_the_mean_size": 14.9, "mean_absolute_difference_in_changes_between_members_as_percent_of_their_mean_size": 134.3}, "r²SCAN-D4 against ωB97M-V": {"on_each_member's_sign": {"agree": 2, "disagree": 0}, "on_each_pair's_order": {"agree": 0, "disagree": 1}, "mean_difference": -58.1, "mean_absolute_difference_as_percent_of_the_mean_size": 38.1, "mean_absolute_difference_in_changes_between_members_as_percent_of_their_mean_size": 175.5}, "LC-ωPBE-D3(BJ) against ωB97M-V": {"on_each_member's_sign": {"agree": 2, "disagree": 0}, "on_each_pair's_order": {"agree": 1, "disagree": 0}, "mean_difference": 22.6, "mean_absolute_difference_as_percent_of_the_mean_size": 14.8, "mean_absolute_difference_in_changes_between_members_as_percent_of_their_mean_size": 9.1}, "ωB97M-V in C-PCM against ωB97M-V": {"on_each_member's_sign": {"agree": 2, "disagree": 0}, "on_each_pair's_order": {"agree": 1, "disagree": 0}, "mean_difference": 13.7, "mean_absolute_difference_as_percent_of_the_mean_size": 9.0, "mean_absolute_difference_in_changes_between_members_as_percent_of_their_mean_size": 111.9}}}, {"quantity": "the free energy of the whole reaction with the neutral reagent, between separate molecules with no explicit water at 25 °C, in kJ/mol", "methods_and_checks": ["Each cluster is a free molecule, whose name gives the bond that breaks after a dash, or as atoms 1 and 2 of its SMILES, and one step's rate isn't a film's etch rate. The functionals' values are def2-TZVPD single points by PySCF 2.15.1, in SMD water unless another continuum is named, on B3LYP-D4's structures, which a learned potential proposed, and with B3LYP-D4's vibrations. Any CCSD(T) is Psi4 1.11's DLPNO, with MP2's correction to the basis limit and ωB97M-V's solvation. The separate reactants are the cluster alone, and the etchant with its waters, each at 1 mol/L but for water, which is pure.", "Against eight measured equilibria, ωB97M-V's net reactions are 28 kJ/mol (109%) too favourable for the four in which HF replaces a borate's OH, and 6 (47%) off on average for the rest."], "members": [{"member": "SiH(SiH₃)₂–H", "ωB97M-V": -398.8, "PBE0-D3(BJ)": -393.0, "r²SCAN-D4": -395.1, "LC-ωPBE-D3(BJ)": -399.4, "CCSD(T)": -409.6, "ωB97M-V in C-PCM": -396.2}, {"member": "GeH(GeH₃)₂–H", "ωB97M-V": -351.1, "PBE0-D3(BJ)": -346.7, "r²SCAN-D4": -348.1, "LC-ωPBE-D3(BJ)": -351.4, "CCSD(T)": -360.8, "ωB97M-V in C-PCM": -342.4}], "agreement": {"margin": 4.0, "all methods": {"on_each_member's_sign": {"agree": 2, "disagree": 0}, "on_each_pair's_order": {"agree": 1, "disagree": 0}}, "PBE0-D3(BJ) against ωB97M-V": {"on_each_member's_sign": {"agree": 2, "disagree": 0}, "on_each_pair's_order": {"agree": 1, "disagree": 0}, "mean_difference": 5.1, "mean_absolute_difference_as_percent_of_the_mean_size": 1.4, "mean_absolute_difference_in_changes_between_members_as_percent_of_their_mean_size": 2.9}, "r²SCAN-D4 against ωB97M-V": {"on_each_member's_sign": {"agree": 2, "disagree": 0}, "on_each_pair's_order": {"agree": 1, "disagree": 0}, "mean_difference": 3.35, "mean_absolute_difference_as_percent_of_the_mean_size": 0.9, "mean_absolute_difference_in_changes_between_members_as_percent_of_their_mean_size": 1.5}, "LC-ωPBE-D3(BJ) against ωB97M-V": {"on_each_member's_sign": {"agree": 2, "disagree": 0}, "on_each_pair's_order": {"agree": 1, "disagree": 0}, "mean_difference": -0.45, "mean_absolute_difference_as_percent_of_the_mean_size": 0.1, "mean_absolute_difference_in_changes_between_members_as_percent_of_their_mean_size": 0.6}, "CCSD(T) against ωB97M-V": {"on_each_member's_sign": {"agree": 2, "disagree": 0}, "on_each_pair's_order": {"agree": 1, "disagree": 0}, "mean_difference": -10.2, "mean_absolute_difference_as_percent_of_the_mean_size": 2.7, "mean_absolute_difference_in_changes_between_members_as_percent_of_their_mean_size": 2.3}, "ωB97M-V in C-PCM against ωB97M-V": {"on_each_member's_sign": {"agree": 2, "disagree": 0}, "on_each_pair's_order": {"agree": 1, "disagree": 0}, "mean_difference": 5.65, "mean_absolute_difference_as_percent_of_the_mean_size": 1.5, "mean_absolute_difference_in_changes_between_members_as_percent_of_their_mean_size": 12.8}}}]}